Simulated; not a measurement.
{"material": "amorphous SiO₂/largely crystalline HfO₂ with an oxide layer of 50% Ce and 50% Ga", "family": "dipole layers between amorphous silica and largely crystalline hafnia", "design": {"dopant": "Ce", "codopant": "Ga", "share": 50}, "added_cations_1e14_per_cm2": {"Ce": 3.63, "Ga": 3.63}, "method": "Learned potentials made this structure. NEP89 quenched the two films, and PET-MAD relaxed them, and then, with every mass set to 25 u, melted the middle of the stack at 5000 K, held it at 3200 K for 4.5 ps, cooled it to 1400 K in 9 ps and then to 100 K, and relaxed it. r²SCAN at 500 eV (PAW, Γ point, dipole correction) then relaxed it for up to 12 steps, towards 0.12 eV/Å. Atoms tagged 0 stayed where the potentials put them, and those tagged 2 moved as one body. The undoped stacks' and crystalline oxides' values were calculated beforehand in the DFT code, with the same PAW files. A threshold shift is the vacuum step of a blank, which is the same stack with a layer of HfO₂, less this stack's.", "check_against_measurements": "This method missed its check: for six elements, differences between mean shifts were 0.32 V off, where 0.25 was allowed and predicting no change gives 0.44. That supports a large change's direction, and not its size. The other quantities are unchecked. No measured shift was compared for Ce. No measured shift was compared for Ga.", "limits": "There is no silicon channel, gate metal or fixed charge, and the layer was put at the interface by hand. The potentials have no explicit long-range electrostatics. PET-MAD's energies favour large dipoles more than r²SCAN's do, so it probably exaggerates differences between layers. The slab's free faces can set its gap. The melt's height is fixed by an assumed volume for each oxide, which the added thickness mostly repeats.", "note": "This is one small glass. Its step scatters from glass to glass by 0.6 to 1.2 V, depending on the layer, so only the mean of many is a prediction. A state's shares are as the DFT code divides it among the atoms, and another division would give other shares.", "zero_of_the_shifts": "The blank only adds HfO₂ to HfO₂, which should shift nothing, yet its vacuum step lies 0.26 ± 0.05 V from that of the stack with no layer, for an unknown cause. So the zero of these shifts is unsure by about that much, and those from the blank were mostly more negative than the measured ones. This layer's mean shift is negative from the blank and positive from the stack with no layer, so the calculation doesn't show which way it moves a threshold.", "threshold_shift_of_all_cells_V": {"mean": -0.253, "standard_error": 0.059, "cells": 126, "mean_from_the_stack_with_no_layer": 0.024}, "r2SCAN": {"vacuum_step_hafnia_less_silica_eV": -1.06, "slab_gap_eV": 1.627, "highest_filled_state_shares": {"O": 0.95, "Si": 0.0, "Hf": 0.04, "Ce": 0.0, "Ga": 0.0}, "lowest_empty_state_shares": {"O": 0.03, "Si": 0.0, "Hf": 0.0, "Ce": 0.97, "Ga": 0.0}, "threshold_shift_V": -0.363, "largest_force_left_eV_per_angstrom": 0.134, "dopants": {"Ce": {"effective_coordination_number": 4.3, "oxygen_bond_angstrom": 2.167, "share_of_its_oxygens_on_Si": 0.44, "share_of_its_oxygens_on_Hf": 0.33}, "Ga": {"effective_coordination_number": 4.09, "oxygen_bond_angstrom": 1.864, "share_of_its_oxygens_on_Si": 0.29, "share_of_its_oxygens_on_Hf": 0.64}}, "Si_O_Si_bridges": 41, "oxygens_on_one_Si": 14, "O_O_bonds": 0}, "structure_from_the_learned_potentials": {"cell_angstrom": [10.5, 10.5, 29.0], "elements": "O O Si O O O O O O Si Si O Si Si Si O O O Si O O O Si O O O Si Si O O Si O O O Si O Si O O Si O O O O O Si O Si O Si Si O O Si Si Si O O O O O Si O O O O Si Si O O O O Hf Hf O Hf O O Hf O Hf O O Hf Hf O Hf O Hf O O O O O O Hf O O O O O Hf O Hf O O Hf Hf O O Hf O O O O O O O O O Hf O O O O Hf O O Hf Hf Hf O O Hf O Hf Hf O O O O O Hf O O O O O O O O Ce O Ga O Ga Ga Ga O O Ce O O Ce Ce O", "tags": "1000010001111101010001000001111010010001110111011001110010010001001010101112121211112221212222111111221111212121222121221211221211112222222211221111111111111111111111", "positions_angstrom": [[5.141, 4.338, 10.228], [2.27, 1.735, 8.398], [4.449, 5.534, 6.2], [8.019, 7.15, 5.208], [8.524, 3.012, 6.432], [0.194, 4.844, 10.557], [5.318, 6.712, 5.46], [0.569, 9.319, 8.648], [6.514, 10.289, 7.698], [3.042, 0.801, 9.498], [2.853, 7.219, 11.928], [5.776, 8.598, 9.658], [10.354, 6.932, 15.019], [2.47, 1.707, 12.088], [6.81, 8.898, 8.516], [9.876, 10.244, 12.092], [5.598, 1.404, 5.835], [8.334, 9.041, 9.162], [6.651, 0.181, 6.1], [6.735, 7.722, 7.406], [9.37, 0.597, 7.852], [4.186, 8.768, 17.898], [8.494, 4.187, 7.545], [1.124, 5.967, 8.323], [9.398, 8.479, 6.899], [2.342, 7.92, 7.177], [1.857, 1.486, 6.81], [9.622, 3.662, 10.238], [4.49, 1.096, 10.205], [3.559, 5.715, 12.086], [10.092, 1.327, 12.269], [7.057, 4.287, 8.245], [3.147, 3.157, 11.854], [2.818, 5.676, 6.106], [5.484, 4.293, 8.59], [5.767, 4.333, 14.076], [4.62, 2.615, 6.333], [8.17, 0.663, 5.663], [8.886, 5.684, 7.129], [5.626, 8.513, 11.264], [2.182, 8.08, 13.12], [6.781, 7.607, 11.91], [1.88, 10.378, 6.578], [4.09, 8.138, 11.448], [10.079, 2.236, 10.906], [1.398, 5.652, 9.865], [4.791, 5.529, 7.796], [4.531, 8.236, 16.371], [5.9, 10.015, 11.871], [1.972, 9.331, 7.812], [1.638, 6.504, 6.857], [8.255, 4.089, 10.983], [1.117, 1.562, 12.992], [3.696, 4.465, 11.044], [9.27, 1.555, 6.528], [6.573, 7.714, 5.786], [1.736, 6.978, 10.743], [0.367, 1.914, 6.251], [4.869, 4.063, 5.601], [8.502, 3.752, 14.97], [4.868, 2.918, 7.934], [9.285, 6.987, 6.246], [3.149, 9.836, 8.804], [1.538, 5.681, 17.961], [9.59, 3.572, 8.573], [6.321, 9.27, 5.313], [5.079, 0.908, 11.749], [9.541, 9.507, 8.155], [2.021, 0.93, 10.745], [3.066, 2.214, 6.013], [2.684, 4.68, 9.813], [0.346, 6.641, 5.855], [4.956, 4.472, 19.723], [8.354, 4.205, 19.689], [10.169, 0.472, 20.1], [3.154, 0.706, 22.255], [6.03, 2.104, 12.176], [8.403, 9.798, 21.776], [4.814, 9.813, 19.641], [6.652, 7.392, 23.789], [10.244, 1.673, 18.33], [10.136, 3.143, 19.841], [10.352, 5.705, 20.03], [6.716, 1.674, 17.89], [10.153, 5.953, 22.266], [3.149, 4.579, 23.74], [8.407, 3.289, 23.362], [6.544, 8.425, 19.463], [4.905, 8.54, 23.36], [6.673, 0.421, 20.109], [1.405, 7.07, 21.974], [4.902, 1.824, 21.969], [4.904, 7.072, 21.971], [3.151, 9.83, 23.723], [10.028, 8.416, 19.886], [8.299, 9.527, 19.684], [0.011, 8.554, 15.445], [8.584, 8.297, 17.762], [8.574, 3.106, 17.735], [1.364, 8.186, 18.2], [10.152, 7.392, 23.789], [3.154, 5.953, 22.266], [9.636, 6.202, 16.321], [1.425, 4.263, 19.545], [6.094, 7.888, 16.475], [4.992, 0.681, 18.134], [6.653, 5.956, 22.263], [8.812, 9.777, 16.255], [10.157, 2.139, 23.783], [1.228, 6.098, 14.855], [8.404, 8.543, 23.361], [5.42, 2.796, 16.882], [8.408, 4.548, 21.783], [1.408, 1.823, 21.964], [1.399, 9.795, 21.776], [2.582, 0.893, 15.607], [6.656, 9.835, 23.732], [3.136, 0.448, 20.14], [4.909, 9.796, 21.777], [10.158, 4.582, 23.74], [1.418, 9.667, 19.68], [3.154, 2.136, 23.789], [6.73, 5.637, 20.166], [7.422, 0.98, 16.012], [4.899, 4.546, 21.784], [4.903, 3.289, 23.364], [8.466, 5.705, 18.352], [6.654, 4.582, 23.734], [3.078, 7.103, 18.639], [6.74, 6.874, 18.103], [10.207, 7.004, 18.42], [3.051, 5.651, 20.163], [8.402, 7.072, 21.972], [10.155, 0.704, 22.256], [6.653, 2.142, 23.785], [1.404, 8.539, 23.361], [6.653, 0.706, 22.258], [3.156, 7.39, 23.792], [10.153, 9.833, 23.731], [8.405, 1.823, 21.97], [3.154, 8.439, 20.101], [1.192, 3.052, 17.848], [1.406, 3.288, 23.362], [1.404, 4.544, 21.781], [3.693, 0.796, 12.717], [8.946, 1.901, 13.283], [8.005, 9.332, 14.512], [1.362, 0.472, 18.141], [4.889, 6.031, 18.454], [3.424, 4.129, 16.11], [3.47, 6.963, 16.455], [3.161, 1.96, 17.427], [3.352, 3.298, 19.276], [8.417, 4.71, 16.528], [9.464, 6.874, 13.663], [2.308, 5.525, 16.14], [5.278, 4.307, 15.84], [8.78, 1.96, 15.164], [10.033, 0.932, 16.099], [4.081, 9.142, 15.144], [7.245, 3.738, 12.854], [6.654, 5.275, 16.654], [6.568, 3.174, 19.43], [2.161, 9.794, 14.497], [8.566, 8.582, 12.731], [8.48, 0.359, 18.164]]}, "structure_after_r2SCAN": {"cell_angstrom": [10.5, 10.5, 29.0], "elements": "O O Si O O O O O O Si Si O Si Si Si O O O Si O O O Si O O O Si Si O O Si O O O Si O Si O O Si O O O O O Si O Si O Si Si O O Si Si Si O O O O O Si O O O O Si Si O O O O Hf Hf O Hf O O Hf O Hf O O Hf Hf O Hf O Hf O O O O O O Hf O O O O O Hf O Hf O O Hf Hf O O Hf O O O O O O O O O Hf O O O O Hf O O Hf Hf Hf O O Hf O Hf Hf O O O O O Hf O O O O O O O O Ce O Ga O Ga Ga Ga O O Ce O O Ce Ce O", "tags": "1000010001111101010001000001111010010001110111011001110010010001001010101112121211112221212222111111221111212121222121221211221211112222222211221111111111111111111111", "positions_angstrom": [[5.142, 4.35, 10.213], [2.27, 1.735, 8.398], [4.449, 5.534, 6.2], [8.019, 7.15, 5.208], [8.524, 3.012, 6.432], [0.18, 4.948, 10.546], [5.318, 6.712, 5.46], [0.569, 9.319, 8.648], [6.514, 10.289, 7.698], [3.069, 0.804, 9.476], [2.929, 7.22, 11.913], [5.785, 8.552, 9.653], [10.786, 6.826, 14.754], [2.556, 1.683, 12.086], [6.81, 8.898, 8.516], [10.052, 10.21, 11.761], [5.598, 1.404, 5.835], [8.338, 9.038, 9.168], [6.651, 0.181, 6.1], [6.735, 7.722, 7.406], [9.37, 0.597, 7.852], [4.622, 8.588, 17.589], [8.494, 4.187, 7.545], [1.124, 5.967, 8.323], [9.398, 8.479, 6.899], [2.342, 7.92, 7.177], [1.857, 1.486, 6.81], [9.681, 3.706, 10.214], [4.533, 1.096, 10.136], [3.568, 5.694, 12.089], [10.232, 1.269, 12.11], [7.057, 4.287, 8.245], [3.208, 3.142, 11.869], [2.818, 5.676, 6.106], [5.484, 4.293, 8.59], [6.004, 4.054, 14.124], [4.62, 2.615, 6.333], [8.17, 0.663, 5.663], [8.886, 5.684, 7.129], [5.746, 8.499, 11.269], [2.193, 8.123, 13.033], [6.965, 7.637, 11.855], [1.88, 10.378, 6.578], [4.24, 8.077, 11.552], [10.226, 2.308, 10.852], [1.44, 5.67, 9.857], [4.791, 5.529, 7.796], [4.972, 8.07, 16.059], [5.987, 10.02, 11.795], [1.972, 9.331, 7.812], [1.638, 6.504, 6.857], [8.296, 4.08, 10.938], [1.186, 1.513, 12.958], [3.714, 4.451, 11.045], [9.27, 1.555, 6.528], [6.573, 7.714, 5.786], [1.854, 7.012, 10.677], [0.367, 1.914, 6.251], [4.869, 4.063, 5.601], [8.948, 3.612, 14.751], [4.868, 2.918, 7.934], [9.285, 6.987, 6.246], [3.149, 9.836, 8.804], [1.97, 5.513, 17.665], [9.59, 3.572, 8.573], [6.321, 9.27, 5.313], [5.153, 0.892, 11.659], [9.541, 9.507, 8.155], [2.081, 0.921, 10.743], [3.066, 2.214, 6.013], [2.67, 4.634, 9.833], [0.346, 6.641, 5.855], [5.478, 4.196, 19.325], [8.879, 4.068, 19.424], [10.646, 0.296, 19.791], [3.631, 0.539, 21.933], [6.111, 2.094, 12.028], [8.881, 9.631, 21.454], [5.265, 9.612, 19.315], [7.13, 7.226, 23.468], [10.688, 1.506, 18.068], [10.616, 2.959, 19.59], [10.795, 5.544, 19.731], [7.184, 1.509, 17.87], [10.631, 5.786, 21.944], [3.627, 4.412, 23.418], [8.884, 3.122, 23.041], [6.988, 8.28, 19.189], [5.382, 8.374, 23.038], [7.138, 0.282, 19.753], [1.882, 6.903, 21.652], [5.38, 1.657, 21.647], [5.381, 6.905, 21.65], [3.629, 9.663, 23.401], [10.511, 8.247, 19.571], [8.776, 9.334, 19.39], [0.374, 8.42, 15.286], [9.004, 8.131, 17.495], [9.021, 2.947, 17.494], [1.848, 8.013, 17.882], [10.629, 7.225, 23.467], [3.631, 5.786, 21.944], [10.1, 6.053, 16.037], [1.888, 4.104, 19.29], [6.551, 7.793, 16.182], [5.471, 0.499, 17.789], [7.13, 5.789, 21.941], [9.13, 9.613, 15.985], [10.635, 1.972, 23.461], [1.67, 6.003, 14.579], [8.881, 8.376, 23.039], [5.799, 3.026, 17.358], [8.886, 4.381, 21.461], [1.885, 1.656, 21.642], [1.876, 9.628, 21.454], [3.039, 0.906, 15.421], [7.133, 9.668, 23.41], [3.598, 0.291, 19.762], [5.386, 9.629, 21.455], [10.636, 4.415, 23.418], [1.884, 9.473, 19.362], [3.631, 1.969, 23.468], [7.182, 5.485, 19.808], [7.72, 0.921, 15.881], [5.376, 4.379, 21.462], [5.38, 3.122, 23.042], [8.944, 5.561, 18.058], [7.131, 4.415, 23.412], [3.549, 6.901, 18.335], [7.205, 6.72, 17.835], [10.678, 6.838, 18.108], [3.518, 5.494, 19.839], [8.88, 6.905, 21.65], [10.633, 0.537, 21.934], [7.131, 1.975, 23.464], [1.881, 8.372, 23.039], [7.131, 0.54, 21.936], [3.633, 7.223, 23.47], [10.63, 9.666, 23.409], [8.882, 1.656, 21.648], [3.626, 8.264, 19.791], [1.646, 2.868, 17.608], [1.884, 3.121, 23.04], [1.881, 4.377, 21.459], [3.799, 0.772, 12.656], [9.021, 1.693, 13.109], [8.444, 9.288, 14.181], [1.785, 0.269, 17.803], [5.352, 5.823, 18.115], [3.8, 3.924, 15.99], [3.978, 6.737, 16.133], [3.586, 1.774, 17.347], [3.73, 3.096, 19.178], [8.892, 4.579, 16.286], [9.866, 6.802, 13.42], [2.72, 5.347, 15.856], [5.628, 4.233, 15.907], [9.088, 1.811, 14.987], [10.392, 0.727, 15.786], [4.385, 9.004, 14.907], [7.424, 3.563, 12.82], [7.145, 5.187, 16.364], [7.182, 2.95, 19.434], [2.418, 9.752, 14.519], [8.924, 8.439, 12.4], [8.94, 0.196, 17.907]]}, "run_times": ["melt and quench of 2 cells with the learned potential PET-MAD, 64 runs (166 atoms): 2,570 to 5,156 s each on 4 vCPUs (AMD EPYC, Intel Xeon).", "r²SCAN relaxation, 128 runs (166 atoms): 388 to 4,850 s each on 16 vCPUs (AMD EPYC, Intel Xeon).", "HSE06 single point, 4 runs (166 atoms): 879 to 1,239 s each on 16 vCPUs (AMD EPYC, Intel Xeon)."]}